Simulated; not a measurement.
{"material": "amorphous SiO₂/largely crystalline HfO₂ with an oxide layer of Yb", "family": "dipole layers between amorphous silica and largely crystalline hafnia", "design": {"dopant": "Yb", "codopant": null, "share": 50}, "added_cations_1e14_per_cm2": {"Yb": 7.26}, "method": "Learned potentials made this structure. NEP89 quenched the two films, and PET-MAD relaxed them, and then, with every mass set to 25 u, melted the middle of the stack at 5000 K, held it at 3200 K for 4.5 ps, cooled it to 1400 K in 9 ps and then to 100 K, and relaxed it. r²SCAN in VASP at 420 eV (PAW, Γ point, dipole correction) then relaxed it for up to 12 steps, towards 0.12 eV/Å. Atoms tagged 0 stayed where the potentials put them, and those tagged 2 moved as one body. A threshold shift is the vacuum step of a blank, which is the same stack with a layer of HfO₂, less this stack's. The learned potential is poor for open 4f shells, so it melted Lu in place of Yb, and only the DFT relaxation tells the two apart. There Yb is trivalent, with its 4f electrons held in the core, so their levels are left out of the gap. Our DFT code has no PAW file of Eu, Gd or Yb with 4f in the core, so VASP calculated these cells. The undoped ones are our DFT code's.", "check_against_measurements": "This method missed its check: for six elements, differences between mean shifts were 0.32 V off, where 0.25 was allowed and predicting no change gives 0.44. That supports a large change's direction, and not its size. The other quantities are unchecked. No measured shift was compared for Yb.", "limits": "There is no silicon channel, gate metal or fixed charge, and the layer was put at the interface by hand. The potentials have no explicit long-range electrostatics. PET-MAD's energies favour large dipoles more than r²SCAN's do, so it probably exaggerates differences between layers. The slab's free faces can set its gap. The melt's height is fixed by an assumed volume for each oxide, which the added thickness mostly repeats.", "note": "This is one small glass. Its step scatters from glass to glass by 0.6 to 1.2 V, depending on the layer, so only the mean of many is a prediction. A state's shares are of its weight inside VASP's PAW spheres, and another division would give other shares.", "zero_of_the_shifts": "The blank only adds HfO₂ to HfO₂, which should shift nothing, yet its vacuum step lies 0.26 ± 0.05 V from that of the stack with no layer, for an unknown cause. So the zero of these shifts is unsure by about that much, and those from the blank were mostly more negative than the measured ones.", "threshold_shift_of_all_cells_V": {"mean": -0.272, "standard_error": 0.088, "cells": 127, "mean_from_the_stack_with_no_layer": -0.004}, "r2SCAN": {"vacuum_step_hafnia_less_silica_eV": -1.124, "slab_gap_eV": 4.522, "highest_filled_state_shares": {"O": 0.95, "Si": 0.0, "Hf": 0.05, "Yb": 0.0}, "lowest_empty_state_shares": {"O": 0.14, "Si": 0.0, "Hf": 0.86, "Yb": 0.0}, "threshold_shift_V": 0.069, "largest_force_left_eV_per_angstrom": 0.195, "dopants": {"Yb": {"effective_coordination_number": 4.89, "oxygen_bond_angstrom": 2.185, "share_of_its_oxygens_on_Si": 0.38, "share_of_its_oxygens_on_Hf": 0.5}}, "Si_O_Si_bridges": 43, "oxygens_on_one_Si": 10, "O_O_bonds": 0}, "structure_from_the_learned_potentials": {"cell_angstrom": [10.5, 10.5, 29.0], "elements": "O Si O O O Si Si Si Si O O Si O O Si O O Si O O O Si O O O O O Si Si Si O O O O O Si O Si O Si O O O Si Si O O O Si Si O O Si O Si O O O O O O Si O O Si O O O O O O Si Hf O O Hf O Hf O Hf O O Hf O Hf O O O O O Hf Hf Hf O O Hf O O O Hf O Hf O Hf O O O O Hf Hf Hf Hf O Hf O O O Hf O O O O O Hf O Hf O O O O Hf O O O O Hf O O O O O Hf O O O O O Yb O Yb O Yb O O O Yb O Yb Yb Yb O O Yb O", "tags": "00010110100001111010110111100011010001011100000110011110100001100101011122221121112222111111222122112222111122111222211221212211111221112122221111111111111111111111", "positions_angstrom": [[9.705, 2.914, 5.198], [5.353, 4.503, 6.608], [2.316, 9.972, 5.722], [6.273, 3.753, 10.63], [0.91, 6.389, 7.538], [9.42, 7.423, 12.018], [5.928, 0.088, 11.424], [0.956, 6.766, 5.939], [1.997, 7.424, 11.432], [6.154, 0.969, 7.804], [7.594, 1.298, 5.636], [10.492, 2.656, 8.348], [0.578, 3.699, 7.252], [7.548, 8.82, 9.784], [3.985, 2.138, 11.048], [1.673, 7.395, 9.858], [1.398, 10.148, 10.502], [9.18, 1.547, 5.974], [5.241, 10.113, 10.044], [6.654, 5.392, 6.229], [0.986, 4.101, 11.686], [1.354, 0.628, 11.849], [1.204, 1.643, 8.726], [8.991, 9.061, 11.95], [8.623, 6.761, 13.218], [7.485, 0.517, 11.149], [9.579, 1.463, 19.452], [7.882, 5.614, 7.234], [3.874, 9.891, 6.259], [2.011, 6.292, 8.724], [0.551, 7.426, 12.174], [6.428, 6.312, 9.921], [5.508, 2.968, 6.091], [2.814, 5.998, 11.744], [10.183, 0.298, 5.625], [0.75, 9.684, 6.188], [4.953, 0.424, 5.556], [7.74, 7.236, 9.52], [9.308, 1.839, 7.573], [2.368, 4.594, 11.048], [9.58, 10.494, 9.599], [3.66, 3.682, 11.337], [0.666, 5.363, 5.116], [6.073, 1.426, 6.238], [3.725, 6.947, 6.421], [9.153, 5.271, 6.39], [5.13, 4.514, 8.229], [2.169, 4.858, 9.452], [10.167, 3.187, 11.31], [10.303, 4.247, 5.931], [4.221, 5.457, 5.964], [9.951, 3.332, 9.696], [0.657, 0.109, 9.14], [6.33, 7.631, 14.404], [6.324, 4.697, 9.379], [3.804, 10.355, 7.823], [8.873, 3.595, 12.112], [2.442, 7.147, 5.485], [4.506, 8.368, 6.184], [0.769, 9.697, 7.821], [0.193, 8.203, 5.722], [8.089, 2.198, 15.237], [5.838, 9.414, 12.512], [7.91, 7.113, 7.885], [4.909, 0.551, 8.773], [1.215, 10.47, 13.267], [7.689, 4.542, 8.456], [4.236, 1.859, 9.481], [3.37, 6.848, 8.018], [2.785, 1.362, 11.733], [8.995, 6.851, 10.515], [8.501, 9.868, 10.591], [0.922, 6.588, 23.446], [0.914, 2.586, 21.878], [0.922, 5.111, 22.062], [4.42, 1.334, 23.458], [3.729, 7.044, 14.35], [2.776, 10.085, 17.833], [2.672, 5.437, 23.878], [0.871, 2.248, 19.807], [7.432, 1.671, 16.639], [7.671, 9.39, 18.044], [6.17, 3.997, 22.352], [6.172, 0.186, 23.884], [0.919, 1.331, 23.458], [7.918, 10.364, 22.064], [6.107, 3.819, 20.21], [0.785, 3.452, 18.046], [2.649, 3.571, 20.177], [2.684, 8.719, 20.087], [5.968, 5.032, 18.463], [4.39, 2.198, 19.567], [7.921, 6.587, 23.448], [4.417, 7.835, 21.87], [0.92, 10.366, 22.056], [9.757, 5.088, 18.541], [2.669, 2.628, 23.832], [7.916, 2.587, 21.872], [1.601, 0.896, 16.876], [0.992, 2.561, 16.201], [6.173, 7.877, 23.826], [7.92, 1.336, 23.456], [4.421, 10.362, 22.069], [2.67, 3.995, 22.356], [9.77, 3.884, 20.256], [1.111, 8.652, 17.92], [2.771, 6.142, 16.612], [9.32, 6.842, 19.319], [6.17, 9.249, 22.354], [9.669, 9.252, 22.342], [6.358, 0.262, 17.525], [0.996, 7.053, 16.623], [7.633, 1.205, 14.002], [4.421, 6.582, 23.453], [2.664, 7.88, 23.823], [9.663, 2.631, 23.834], [7.916, 7.837, 21.863], [0.746, 7.906, 19.755], [4.204, 5.964, 19.183], [9.671, 5.442, 23.876], [4.42, 5.111, 22.063], [6.401, 1.393, 19.383], [9.671, 7.882, 23.813], [4.62, 7.814, 19.757], [4.417, 2.583, 21.873], [2.669, 9.248, 22.348], [3.08, 9.264, 15.975], [1.136, 6.094, 18.91], [5.718, 5.698, 16.438], [6.123, 9.096, 20.318], [7.903, 8.305, 19.636], [9.672, 0.187, 23.874], [6.171, 5.436, 23.876], [2.466, 1.061, 19.528], [6.017, 9.838, 15.761], [7.962, 2.588, 19.75], [2.666, 0.185, 23.877], [6.542, 6.824, 19.172], [7.92, 5.114, 22.061], [0.923, 7.836, 21.86], [6.167, 2.628, 23.827], [9.668, 3.999, 22.357], [4.507, 3.553, 18.096], [9.725, 9.139, 20.264], [7.913, 4.163, 18.338], [5.3, 1.554, 11.905], [0.122, 1.659, 11.615], [4.001, 5.05, 15.139], [4.409, 0.851, 17.959], [7.364, 5.767, 14.686], [0.592, 7.858, 14.974], [7.259, 9.554, 14.1], [3.061, 8.407, 12.106], [2.483, 3.589, 15.486], [9.7, 2.354, 15.414], [4.843, 7.998, 16.045], [7.474, 3.631, 14.743], [4.981, 7.163, 12.717], [6.926, 3.178, 12.578], [2.703, 4.76, 18.346], [4.524, 8.769, 18.041], [5.679, 5.131, 13.428], [2.148, 8.853, 14.127], [10.003, 5.711, 16.659]]}, "structure_after_r2SCAN": {"cell_angstrom": [10.5, 10.5, 29.0], "elements": "O Si O O O Si Si Si Si O O Si O O Si O O Si O O O Si O O O O O Si Si Si O O O O O Si O Si O Si O O O Si Si O O O Si Si O O Si O Si O O O O O O Si O O Si O O O O O O Si Hf O O Hf O Hf O Hf O O Hf O Hf O O O O O Hf Hf Hf O O Hf O O O Hf O Hf O Hf O O O O Hf Hf Hf Hf O Hf O O O Hf O O O O O Hf O Hf O O O O Hf O O O O Hf O O O O O Hf O O O O O Yb O Yb O Yb O O O Yb O Yb Yb Yb O O Yb O", "tags": "00010110100001111010110111100011010001011100000110011110100001100101011122221121112222111111222122112222111122111222211221212211111221112122221111111111111111111111", "positions_angstrom": [[9.705, 2.914, 5.198], [5.353, 4.503, 6.608], [2.316, 9.972, 5.722], [6.276, 3.747, 10.629], [0.91, 6.389, 7.538], [9.5, 7.431, 11.977], [5.955, 0.12, 11.414], [0.956, 6.766, 5.939], [2.07, 7.466, 11.394], [6.154, 0.969, 7.804], [7.594, 1.298, 5.636], [10.492, 2.656, 8.348], [0.578, 3.699, 7.252], [7.558, 8.82, 9.79], [4.004, 2.163, 11.043], [1.705, 7.422, 9.831], [1.438, 10.156, 10.493], [9.18, 1.547, 5.974], [5.263, 10.124, 10.044], [6.654, 5.392, 6.229], [0.994, 4.109, 11.704], [1.378, 0.644, 11.831], [1.204, 1.643, 8.726], [9.008, 9.058, 11.943], [8.758, 6.709, 13.17], [7.513, 0.532, 11.133], [9.708, 1.53, 19.306], [7.882, 5.614, 7.234], [3.874, 9.891, 6.259], [2.011, 6.292, 8.724], [0.622, 7.495, 12.126], [6.451, 6.314, 9.935], [5.508, 2.968, 6.091], [2.826, 6.018, 11.737], [10.183, 0.298, 5.625], [0.75, 9.684, 6.188], [4.953, 0.424, 5.556], [7.762, 7.24, 9.517], [9.308, 1.839, 7.573], [2.369, 4.614, 11.056], [9.605, 10.49, 9.603], [3.669, 3.705, 11.329], [0.666, 5.363, 5.116], [6.073, 1.426, 6.238], [3.725, 6.947, 6.421], [9.153, 5.271, 6.39], [5.13, 4.514, 8.229], [2.158, 4.864, 9.459], [10.181, 3.196, 11.305], [10.303, 4.247, 5.931], [4.221, 5.457, 5.964], [9.97, 3.351, 9.691], [0.678, 0.108, 9.14], [6.508, 7.679, 14.316], [6.327, 4.694, 9.381], [3.804, 10.355, 7.823], [8.877, 3.597, 12.097], [2.442, 7.147, 5.485], [4.506, 8.368, 6.184], [0.769, 9.697, 7.821], [0.193, 8.203, 5.722], [8.178, 2.226, 15.204], [5.904, 9.45, 12.506], [7.91, 7.113, 7.885], [4.909, 0.551, 8.773], [1.248, 10.474, 13.245], [7.689, 4.542, 8.456], [4.242, 1.863, 9.477], [3.37, 6.848, 8.018], [2.803, 1.392, 11.736], [9.046, 6.867, 10.478], [8.516, 9.872, 10.583], [1.056, 6.635, 23.254], [1.048, 2.632, 21.686], [1.056, 5.158, 21.87], [4.554, 1.381, 23.266], [3.904, 7.144, 14.251], [2.914, 10.13, 17.727], [2.806, 5.484, 23.686], [1.0, 2.312, 19.627], [7.561, 1.671, 16.613], [7.806, 9.36, 17.87], [6.304, 4.044, 22.16], [6.306, 0.232, 23.692], [1.052, 1.378, 23.265], [8.052, 10.411, 21.871], [6.237, 3.878, 20.045], [0.897, 3.508, 17.854], [2.764, 3.64, 19.999], [2.818, 8.777, 19.907], [6.07, 5.085, 18.329], [4.514, 2.25, 19.412], [8.055, 6.634, 23.256], [4.551, 7.881, 21.678], [1.054, 10.413, 21.864], [9.863, 5.13, 18.357], [2.803, 2.674, 23.64], [8.049, 2.634, 21.68], [1.735, 0.942, 16.796], [1.118, 2.56, 16.047], [6.307, 7.924, 23.634], [8.054, 1.382, 23.264], [4.555, 10.409, 21.877], [2.804, 4.042, 22.164], [9.89, 3.944, 20.072], [1.253, 8.691, 17.769], [2.845, 6.185, 16.443], [9.448, 6.874, 19.159], [6.304, 9.296, 22.162], [9.803, 9.298, 22.15], [6.465, 0.248, 17.461], [1.08, 7.094, 16.494], [7.684, 1.272, 13.95], [4.555, 6.628, 23.261], [2.798, 7.927, 23.631], [9.797, 2.678, 23.642], [8.05, 7.884, 21.671], [0.865, 7.934, 19.581], [4.304, 6.028, 18.985], [9.805, 5.489, 23.684], [4.554, 5.158, 21.871], [6.521, 1.445, 19.263], [9.805, 7.929, 23.621], [4.76, 7.852, 19.597], [4.551, 2.63, 21.681], [2.803, 9.295, 22.156], [3.26, 9.351, 15.868], [1.237, 6.138, 18.694], [5.81, 5.78, 16.33], [6.262, 9.15, 20.137], [8.036, 8.32, 19.483], [9.806, 0.234, 23.682], [6.304, 5.482, 23.684], [2.599, 1.13, 19.394], [6.157, 9.9, 15.666], [8.088, 2.643, 19.563], [2.8, 0.232, 23.685], [6.652, 6.854, 19.059], [8.054, 5.161, 21.868], [1.056, 7.883, 21.667], [6.301, 2.675, 23.635], [9.802, 4.046, 22.165], [4.636, 3.606, 17.944], [9.854, 9.165, 20.088], [8.022, 4.227, 18.174], [5.316, 1.573, 11.903], [0.142, 1.666, 11.592], [4.104, 5.111, 15.001], [4.534, 0.903, 17.835], [7.517, 5.806, 14.682], [0.736, 7.945, 14.867], [7.411, 9.613, 14.036], [3.168, 8.442, 12.023], [2.612, 3.621, 15.393], [9.797, 2.357, 15.332], [5.009, 8.065, 15.938], [7.547, 3.666, 14.758], [5.151, 7.207, 12.64], [6.927, 3.23, 12.6], [2.819, 4.788, 18.143], [4.704, 8.855, 17.914], [5.802, 5.177, 13.376], [2.312, 8.917, 14.055], [10.009, 5.829, 16.492]]}, "run_times": ["melt and quench of 2 cells with the learned potential PET-MAD, 64 runs (164 atoms): 2,050 to 5,884 s each on 4 vCPUs (AMD EPYC, Intel Xeon).", "r²SCAN relaxation in VASP, 128 runs (164 atoms): 921 to 14,231 s each on 16 vCPUs (AMD EPYC, Intel Xeon).", "HSE06 single point in VASP, 4 runs (164 atoms): 1,206 to 1,840 s each on 16 vCPUs (AMD EPYC)."]}